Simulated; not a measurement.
{"formula": "YSi2", "space_group": "I4_1/amd", "property": "dilute substitutional solute", "of": {"solute": "Ba"}, "method": {"name": "r²SCAN supercell, relaxed in a fixed cell and corrected for its strain", "program": "dft", "known_error": "In pure non-magnetic metals, plain r²SCAN missed 22 measured heats of solution by 0.13 eV on average and up to 0.5, 32 changes of volume by 0.6 Å³ and up to 3.8, with transition metals' the worst, and 18 bindings with a vacancy by 0.07 eV and up to 0.2, and all three heats at saturation were 0.3 to 0.7 eV too high; no compound was checked."}, "notes": ["One atom of Ba took the place of one of Y or Si in a supercell of 54 atoms that repeats every 11.1 Å, and the atoms were relaxed in the fixed cell. Each of two unlike sites was calculated.", "No site between the atoms was calculated. Each relaxation kept its starting symmetry, so a lower form with less would have been missed. Zero-point motion and the entropy of vibrations are left out."], "caution": "Some of these results are doubtful; see the notes after them.", "values": {"replaces": "Y", "heat_of_solution_from_its_element_eV": -0.63, "chemical_potential_of_the_replaced_atom_for_that_heat_from_its_element_eV": -1.93, "heat_of_solution_at_saturation_eV": 0.74, "change_of_volume_Å3_per_solute_atom": 15.5, "strongest_binding_with_a_neighbouring_vacancy_that_is_not_rare_at_that_chemical_potential_eV": -0.06, "that_vacancy_is_of": "Si"}, "structure": {"origin_choice": 2, "cell": {"a": 4.01, "c": 14.324}, "sites": [["Y", "4a", 0, 0.75, 0.125], ["Si", "8e", 0, 0.25, 0.2922]], "relaxed_in": "r²SCAN", "starting_structure": "a calculated one from the Materials Project"}, "ground_state": {"method": "r²SCAN", "program": "dft", "energy_above_hull_meV_per_atom": 78, "magnetic_order": "none"}, "notes_on_the_results": {"notes": ["Its heat of solution on Y is −0.63 eV, counted from bcc Ba (space group Im-3m), so dissolving it gives off heat. That is for the growth of the host that favours the solute most, with a chemical potential, counted from the element at 0 K, of −1.93 eV for Y, in equilibrium with elemental Si. It would be 4.62 eV on Si, in the growth that favours each. At saturation the heat on Y is 0.74 eV, with chemical potentials, counted from the elements at 0 K, of −1.37 eV for Ba and −1.93 eV for Y, in equilibrium with solid BaSi₂ from the Materials Project. The higher that is, the less dissolves. The host lies 78 meV per atom above its competing phases, which set the chemical potentials. Its own atoms' are on average that much higher, and one element's may be several times that, which would shift the heats.", "Relaxing moves the nearest atoms: 12 Si by 0.07 Å outwards on average. By the cell's stress and the host's bulk modulus, each atom of Ba would swell the crystal by 15.5 Å³, or 81% of a mean atom's volume. For the fixed cell's strain, 0.04 eV has been taken off its energy there. For so large a misfit, larger cells changed the heats by up to 0.2 eV in our tests. No moment was put on the solute.", "Its binding energy with a vacancy of Si at 3.07 Å is −0.06 eV, so they repel. There the Ba, which is on Y, moves 0.08 Å towards the empty site. With other neighbours it is −0.05 eV for Y at 4.01 Å, −0.11 eV for Si at 3.12 Å and −0.18 eV for Y at 4.10 Å. Each is counted from the solute and the vacancy in cells of their own, with every cell corrected for its strain. A lone vacancy takes −0.62 eV on Si and 1.21 eV on Y, in the growth for which the heat of solution is given. A kind that takes over 0.3 eV more than the cheapest is rare, and its binding doesn't count.", "The remaining notes are on the crystal's structure and ground state.", "Learned potentials relaxed some other structures of this formula and put them higher, and DFT didn't calculate them, so one may still be lower."]}, "run_times": {"this_property": ["Choice of a supercell: 2 s on 16 vCPUs (Intel Xeon).", "r²SCAN single point, 3 runs (6 atoms, 1,152 k-points): 6 to 14 s each on 4 vCPUs, summing to 32 s.", "r²SCAN single point, 8 runs (128 k-points): from 43 s to 2.4 min (both of those: 53 atoms) on 16 vCPUs (AMD EPYC), summing to 11 min.", "r²SCAN relaxation in a fixed cell, 16 runs (16 k-points): from 18 s (53 atoms, 4 steps) to 39 s (53 atoms, 5 steps) on 16 vCPUs (AMD EPYC), summing to 7.2 min.", "Together these used 5.0 vCPU-hours.", "Its runs, timed or not, include those on the perfect crystal, but not any shared ones behind its elements' energies and its competing phases."]}}